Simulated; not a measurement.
{"formula": "Na3Ba2NpO6", "space_group": "C2/m", "property": "Bader charges", "method": {"name": "r²SCAN+U (U = 1 eV on Np), with Bader's analysis of the density", "program": "our DFT code", "known_error": "In our tests on over 100 crystals, our DFT code's and VASP's mean charges of an element differed by 0.01 e in the median, and by about 0.3 e at most, in perchlorates, where our DFT code's match a calculation with all the electrons."}, "notes": ["A Bader charge is not an oxidation state: in a salt it's usually smaller, and in an alloy it also counts how the atoms share the space.", "Our own script averages the atoms' charges, and gives any maximum of the density on a bond between two like atoms of a non-metal or metalloid to those atoms.", "The values leave out spin–orbit coupling.", "The remaining notes are on the crystal's structure and ground state.", "The ground state's moments on neptunium are the spins alone, without the orbital moments that spin–orbit coupling brings. The real moments on neptunium, and their order, may be quite different, or they may vanish.", "With spin–orbit coupling a gap in r²SCAN+U is usually too narrow, so it needn't be nearer the real one than the gap without.", "r²SCAN+U can choose the wrong magnetic order, or give one to a crystal that really has none."], "caution": "The crystal's structure or ground state is in some doubt; see the notes after the results.", "structure": {"cell": {"a": 6.389, "b": 11.537, "c": 5.903, "beta": 109.73}, "sites": [["Na", "2a", 0, 0, 0], ["Na", "4g", 0, 0.3703, 0], ["Ba", "4h", 0, 0.1696, 0.5], ["Np", "2d", 0, 0.5, 0.5], ["O", "4i", 0.2748, 0, 0.7112], ["O", "8j", 0.2049, 0.3672, 0.724]], "relaxed_in": "r²SCAN+U (U = 1 eV on Np)", "starting_structure": "a calculated one from the Alexandria database"}, "values": {"mean_charges_e": {"Na": 0.87, "Ba": 1.51, "Np": 2.57, "O": -1.37}, "mean_basin_volumes_Å3": {"Na": 9.5, "Ba": 25.3, "Np": 15.2, "O": 18.4}}, "ground_state": {"method": "r²SCAN+U", "program": "our DFT code", "energy_above_hull_meV_per_atom": 46, "magnetic_order": "ferromagnetic", "kind_of_order_is_decided_in_this_method": false}, "notes_on_the_results": {"notes": ["The remaining notes are on the crystal's structure and ground state.", "The magnetic order is undecided, since the lowest states are too close to rank with confidence.", "The gap depends on the order: in r²SCAN+U and on the same k-points, another state, with opposed spins and no net moment, has a gap that is 0.19 eV wider."]}, "run_times": {"this_property": ["Our DFT code, r²SCAN+U single point with Bader charges (12 atoms, 192 k-points, spin-polarised): 49 s on 16 vCPUs (Intel Xeon)."]}}